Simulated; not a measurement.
{"formula": "ScTaIr2", "space_group": "P4/mmm", "property": "relaxed structure and formation energy", "method": {"name": "r²SCAN", "program": "dft", "known_error": "On alloys and other crystals with few anions or none in our tests, it missed measured formation enthalpies by 0.05 eV per atom and volumes by 1.5% on average. Its competing phases and elements may have used any of our builds. Put on one zero, their energies agreed within 0.13 meV per atom in nine of ten, but about one magnetic run in fifty ended in another state."}, "notes": ["A learned potential took the relaxation's first steps, and DFT finished it. No distortion of lower symmetry was looked for, except any that an order of spins or orbitals brings, so the crystal may be unstable against one.", "The values with spin–orbit coupling rest on a further run, with no atom moved. All the others leave it out.", "The hull is built from a list of measured and predicted phases of these elements, in the same method. Most of those were relaxed by a learned potential and then loosely by DFT, which in a few left the potential's cell as it was.", "In our tests the cohesive energies of 22 transition metals missed by 0.4 eV per atom on average, and a compound carries its elements' errors in proportion.", "The states at the Fermi level are averaged over about 0.1 eV.", "The formation energy is relative to hcp Sc (ferromagnetic in r²SCAN, unlike the real metal; the moments lower that metal by about 40 meV per Sc atom), bcc Ta and fcc Ir.", "Our list of phases has no other structure of this formula, so none was compared."], "structure": {"cell": {"a": 3.001, "c": 7.234}, "sites": [["Sc", "1a", 0, 0, 0], ["Ta", "1b", 0, 0, 0.5], ["Ir", "2h", 0.5, 0.5, 0.2562]], "relaxed_in": "r²SCAN", "before_relaxation": {"source": "a calculated one from the Alexandria database", "space_group": "P4/mmm", "cell": {"a": 3.028, "c": 7.236}, "sites": [["Sc", "1a", 0, 0, 0], ["Ta", "1b", 0, 0, 0.5], ["Ir", "2h", 0.5, 0.5, 0.2557]]}}, "values": {"formation_energy_eV_per_atom": -0.814, "energy_above_hull_meV_per_atom": 73, "cohesive_energy_eV_per_atom": 7.37, "band_gap_eV": 0.0, "states_at_fermi_level_per_eV_per_atom": 0.67, "unenhanced_sommerfeld_coefficient_mJ_per_K2_per_mol_of_atoms": 1.57, "density_g_per_cm3": 15.56, "volume_Å3_per_atom": 16.28, "magnetic_order": "none", "formation_energy_with_spin_orbit_eV_per_atom": -0.807, "band_gap_with_spin_orbit_eV": 0.0, "states_at_fermi_level_with_spin_orbit_per_eV_per_atom": 0.68, "dimensions_of_bonding": 3, "is_polar": false, "nearest_neighbours_Å": {"Ta–Ir": 2.76, "Sc–Ir": 2.82}, "neighbours": {"Sc": "8 Ir at 2.82 Å and 4 Sc at 3.00 Å [cuboctahedron]", "Ta": "8 Ir at 2.76 Å and 4 Ta at 3.00 Å [cuboctahedron]", "Ir": "4 Ta at 2.76 Å, 4 Sc at 2.82 Å and 4 Ir at 3.00 Å [cuboctahedron]"}, "shortest_distances_of_other_pairs_Å": {"Sc–Ta": 3.62}, "lowest_mixture_of_other_formulas": [{"formula": "ScIr", "space_group": "Pm-3m", "share_of_atoms": 0.5, "formation_energy_eV_per_atom": -1.122, "structure_is_from": "the Materials Project"}, {"formula": "TaIr", "space_group": "Cmcm", "share_of_atoms": 0.5, "formation_energy_eV_per_atom": -0.652, "structure_is_by_analogy": true}], "energy_above_that_mixture_meV_per_atom": 73}, "notes_on_the_results": {"notes": ["The TaIr in the mixture lies 11 meV per atom below a measured form, which is in space group Pmma (COD 1523600).", "No lower state came from starting with parallel or opposed spins."]}, "run_times": {"relaxation_and_ground_state": ["The learned potential PET-MAD, first guess at the structure, which DFT may not use (4 atoms): 11 s on 4 vCPUs (AMD EPYC).", "r²SCAN single point, 10 runs: from 7 s (4 atoms, 486 k-points, light settings) to 31 s (8 atoms, 288 k-points, spin-polarised, light settings) on 4 vCPUs (Intel Xeon), summing to 2.3 min.", "r²SCAN relaxation (4 atoms, 588 k-points, 5 steps): 13 s on 4 vCPUs (Intel Xeon).", "r²SCAN relaxation (4 atoms, 3,240 k-points, 6 steps): 15 s on 16 vCPUs (Intel Xeon).", "r²SCAN single point with band energies (4 atoms, 648 k-points, bands at 288 k-points): 13 s on 4 vCPUs (Intel Xeon).", "r²SCAN single point with density of states (4 atoms, 2,250 k-points): 19 s on 4 vCPUs (Intel Xeon).", "r²SCAN+SOC single point with density of states (4 atoms, 2,250 k-points): 18 s on 16 vCPUs (Intel Xeon).", "Together these used 22 vCPU-minutes."]}}